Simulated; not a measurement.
{"formula": "Ba2BN2Cl", "space_group": "R-3m", "property": "band gap", "method": {"name": "HSE06, without phonons or spin–orbit coupling, but for the values that name the coupling", "program": "dft", "known_error": "In our tests on 150 semiconductors to which it gave 1 to 4 eV, HSE06 missed the measured gap by 0.3 eV on average, and was up to about 1 eV too narrow in ionic ones."}, "notes": ["Coordinates of k are in the reciprocal axes of the conventional cell."], "values": {"band_gap_eV": 3.33, "gap_type": "indirect", "valence_top_at": "zone-boundary point k = (0.5, 0, 0.5)", "conduction_bottom_at": "Γ", "least_direct_gap_eV": 4.02, "least_direct_gap_at": "Γ", "band_gap_with_spin_orbit_eV": 3.33}, "structure": {"cell": {"a": 4.366, "c": 26.612}, "sites": [["Ba", "6c", 0, 0, 0.25], ["B", "3a", 0, 0, 0], ["N", "6c", 0, 0, 0.0504], ["Cl", "3b", 0, 0, 0.5]], "relaxed_in": "r²SCAN", "starting_structure": "a calculated one from the Open Quantum Materials Database"}, "ground_state": {"method": "r²SCAN", "program": "dft", "energy_above_hull_meV_per_atom": 0, "band_gap_eV": 2.64, "magnetic_order": "none"}, "notes_on_the_results": {"notes": ["Spin–orbit coupling doesn't change the gap in r²SCAN on this structure, and so is taken not to change HSE06's."]}, "run_times": {"this_property": ["HSE06 single point with band energies (6 atoms, 64 k-points, bands at 2 k-points): 9 s on 16 vCPUs (Intel Xeon).", "r²SCAN+SOC single point with band energies (6 atoms, 64 k-points, with a search for the band edges over many further k-points): 6 s on 16 vCPUs (Intel Xeon).", "Together these used 4.0 vCPU-minutes.", "Of these, the runs added for a study of the band edges with spin–orbit coupling (methods run: r²SCAN+SOC) used 96 vCPU-seconds.", "A calculation may also rest on runs that weren't added for it."]}}